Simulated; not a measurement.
{"formula": "La3C2Br3", "space_group": "C222_1", "property": "plasma frequency and Fermi velocity", "method": {"name": "r²SCAN+rVV10", "program": "The DFT code and BoltzTraP2 26.3.1", "known_error": "In our tests on 28 metals, its plasma frequencies missed the measured ones by 13% in the median and were mostly too high, most of all in the magnets Fe and FeSn, at 1.7 and 2.6 times the measured."}, "notes": ["BoltzTraP2 interpolated the bands from 428 irreducible k-points. The sums over the Fermi surface are at 300 K, without spin–orbit coupling. The plasma frequency is Drude's, unscreened. All electrons are taken to have one mean free path λ, which isn't calculated. Correlations that make electrons heavier are left out."], "caution": "Some of these results are doubtful; see the notes after them.", "values": {"plasma_frequency_eV": 0.41, "rms_fermi_velocity_1e5_m_per_s": 1.28, "resistivity_times_mean_free_path_1e-16_ohm_m2": 446, "lowest_plasma_frequency_eV": 0.33, "highest_plasma_frequency_eV": 0.48, "resistivity_times_mean_free_path_along_best_axis_1e-16_ohm_m2": 328, "resistivity_times_mean_free_path_along_worst_axis_1e-16_ohm_m2": 683}, "structure": {"cell": {"a": 11.552, "b": 17.121, "c": 17.113}, "sites": [["La", "4b", 0, 0.1226, 0.25], ["La", "4b", 0, 0.3362, 0.25], ["La", "8c", 0.0115, 0.3726, 0.5034], ["La", "8c", 0.0337, 0.1426, 0.0163], ["La", "8c", 0.2177, 0.2665, 0.3954], ["La", "8c", 0.2354, 0.2553, 0.1252], ["La", "8c", 0.239, 0.4856, 0.6062], ["C", "8c", 0.007, 0.2195, 0.1504], ["C", "8c", 0.0057, 0.279, 0.0948], ["C", "8c", 0.2391, 0.4016, 0.4756], ["C", "8c", 0.2426, 0.3426, 0.5318], ["Br", "8c", 0.0032, 0.0079, 0.6168], ["Br", "8c", 0.0114, 0.243, 0.8677], ["Br", "8c", 0.0214, 0.4948, 0.1335], ["Br", "8c", 0.2321, 0.3679, 0.7592], ["Br", "8c", 0.2371, 0.117, 0.4966], ["Br", "8c", 0.2451, 0.1146, 0.7581]], "relaxed_in": "r²SCAN+rVV10", "starting_structure": "a measured one from the Crystallography Open Database"}, "ground_state": {"method": "r²SCAN+rVV10", "program": "dft", "energy_above_hull_meV_per_atom": 0, "magnetic_order": "none"}, "notes_on_the_results": {"notes": ["The plasma frequency is 0.48 eV along b, 0.42 along c and 0.33 along a, with a root mean square of 0.41. On their own k-mesh, these sums have 0.11 states per eV and atom at the Fermi level.", "The resistivity times λ is 328 × 10⁻¹⁶ Ω m² along b, 452 along c and 683 along a, with a harmonic mean of 446.", "In this method it has few carriers, whose number rests on a slight overlap of the bands, so these figures are only rough.", "The remaining notes are on the crystal's structure and ground state.", "The ground state's bands, in r²SCAN+rVV10, touch or overlap only slightly, and that functional can close a real gap."]}, "run_times": {"this_property": ["r²SCAN+rVV10 single point with band energies, 9 runs (64 atoms, 32 k-points): from 77 s (bands at 15 k-points) to 42 min (bands at 428 k-points) on 16 vCPUs, summing to 2.2 h.", "BoltzTraP2, band interpolation and Boltzmann transport, 5 runs (64 atoms): from 2 s (8 bands, 15 irreducible k-points) to 3 s (9 bands, 428 irreducible k-points) on 4 vCPUs (Intel Xeon), summing to 11 s.", "Together these used 35 vCPU-hours."]}}